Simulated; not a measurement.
{"formula": "CuP2", "space_group": "P2_1/c", "property": "the gap in a hybrid made for molecules, with unscreened exchange at long range", "method": {"name": "a long-range corrected hybrid, starting from the crystal as relaxed in r²SCAN", "program": "dft", "settings": {"hybrid": "CAM-B3LYP"}, "run_in": "CAM-B3LYP", "as_run": ["The DFT code calculated the crystal as relaxed in r²SCAN, with no atom moved, in CAM-B3LYP, which has 19% exact exchange at short range and 65% at long range, with parameters fitted to molecules."], "in_general": "CAM-B3LYP (Yanai et al., 2004) and LC-ωPBE (Vydrov and Scuseria, 2006) lack a crystal's screening. Spin–orbit coupling and zero-point motion are left out. Allowing for those, in our tests CAM-B3LYP's gaps were 1 to 3 eV too wide in semiconductors and main-group oxides, and LC-ωPBE's 4 to 5, reaching 5 and 7 with partly filled d shells. CAM-B3LYP was within about 1 eV in alkali halides and alkaline-earth fluorides. The DFT code gives the levels and the moments. Our own scripts find the band edges, taking levels between the k-mesh's points from a like hybrid of shorter range."}, "notes": ["The DFT code calculated the crystal as relaxed in r²SCAN, with no atom moved, in CAM-B3LYP, which has 19% exact exchange at short range and 65% at long range, with parameters fitted to molecules."], "values": {"band_gap_by_CAM-B3LYP_in_eV": 4.26}, "structure": {"cell": {"a": 5.769, "b": 4.793, "c": 7.506, "beta": 112.53}, "sites": [["Cu", "4e", 0.1459, 0.0398, 0.42], ["P", "4e", 0.2448, 0.7202, 0.6996], ["P", "4e", 0.4072, 0.1164, 0.0807]], "relaxed_in": "r²SCAN", "starting_structure": "a measured one from the Crystallography Open Database"}, "notes_on_the_results": {"notes": ["Band gap (CAM-B3LYP): 4.26 eV, indirect, from a point near k = (0, 0.36, 0) to a point near k = (0.07, 0, 0.19). The least direct gap is 4.32 eV, at a point near k = (0, 0, 0.19). r²SCAN's own gap is 1.00 eV, from a point near k = (0.02, 0, −0.23) to a point near k = (0.07, 0, 0.19), and its least direct gap is 1.02 eV. Here k is in the reciprocal axes of the conventional cell."]}, "run_times": {"this_calculation": ["CAM-B3LYP single point (12 atoms, 80 k-points): 93 s on 16 vCPUs (Intel Xeon).", "The DFT code, double-range-separated hybrid single point with band energies (12 atoms, 80 k-points, bands at 10 k-points): 4.5 min on 16 vCPUs (Intel Xeon).", "Together these used 97 vCPU-minutes."]}}